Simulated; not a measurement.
{"formula": "Sr3LaIn2", "space_group": "Pmc2_1", "property": "plasma frequency and Fermi velocity", "method": {"name": "r²SCAN", "program": "The DFT code and BoltzTraP2 26.3.1", "known_error": "In our tests on 28 metals, its plasma frequencies missed the measured ones by 13% in the median and were mostly too high, most of all in the magnets Fe and FeSn, at 1.7 and 2.6 times the measured."}, "notes": ["BoltzTraP2 interpolated the bands from 555 irreducible k-points. The sums over the Fermi surface are at 300 K, without spin–orbit coupling. The plasma frequency is Drude's, unscreened. All electrons are taken to have one mean free path λ, which isn't calculated. Correlations that make electrons heavier are left out.", "These are the figures of the magnetic order that is given, and can change much with that order."], "caution": "The crystal's structure or ground state is in some doubt; see the notes after the results.", "structure": {"cell": {"a": 5.582, "b": 10.442, "c": 7.682}, "sites": [["Sr", "2a", 0, 0.0586, 0], ["Sr", "2a", 0, 0.321, 0.3558], ["Sr", "2b", 0.5, 0.1772, 0.6978], ["La", "2b", 0.5, 0.4434, 0.0509], ["In", "2a", 0, 0.363, 0.8053], ["In", "2b", 0.5, 0.1519, 0.2458]], "relaxed_in": "r²SCAN", "starting_structure": "a calculated one from the Alexandria database"}, "values": {"plasma_frequency_eV": 1.54, "rms_fermi_velocity_1e5_m_per_s": 1.69, "resistivity_times_mean_free_path_1e-16_ohm_m2": 38.9, "lowest_plasma_frequency_eV": 1.46, "highest_plasma_frequency_eV": 1.59, "resistivity_times_mean_free_path_along_best_axis_1e-16_ohm_m2": 33.9, "resistivity_times_mean_free_path_along_worst_axis_1e-16_ohm_m2": 48.9, "spin_polarisation_of_current_percent": -7}, "ground_state": {"method": "r²SCAN", "program": "dft", "energy_above_hull_meV_per_atom": 45, "magnetic_order": "ferromagnetic", "kind_of_order_is_decided_in_this_method": false}, "notes_on_the_results": {"notes": ["The plasma frequency is 1.59 eV along c, 1.57 along a and 1.46 along b, with a root mean square of 1.54.", "The resistivity times λ is 33.9 × 10⁻¹⁶ Ω m² along a, 36.7 along c and 48.9 along b, with a harmonic mean of 38.9.", "The mean plasma frequency is 1.05 eV for the majority spin and 1.13 eV for the minority spin, which add in squares. In these sums the two spins have 0.54 and 0.65 states per eV and atom, with root-mean-square velocities of 1.71 and 1.67 × 10⁵ m/s. With one relaxation time, the current's spin polarisation is 7%, in favour of the minority spin.", "The remaining notes are on the crystal's structure and ground state.", "The magnetic order is undecided, since no order with opposed spins was tried. DFT often gives a metal weak moments that the real one lacks, so this one's may not be real."]}, "run_times": {"this_property": ["r²SCAN single point with band energies, 7 runs (12 atoms, 210 k-points, spin-polarised): from 76 s (bands at 40 k-points) to 3.5 min (bands at 320 k-points) on 16 vCPUs, summing to 19 min.", "BoltzTraP2, band interpolation and Boltzmann transport, 4 runs (12 atoms): from 3 s (15 bands, 40 irreducible k-points) to 5 s (17 bands, 555 irreducible k-points) on 4 vCPUs (AMD EPYC), summing to 16 s.", "Together these used 5.2 vCPU-hours."]}}